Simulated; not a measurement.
{"formula": "GeV2O6", "space_group": "P-1", "property": "surface energy and work function", "of": {"face": "(0 1 0)", "terminations": ["O, with O at 0.09 Å and V at 0.79 Å beneath it as cut", "O, with Ge at 0.80 Å beneath it as cut"]}, "method": {"name": "r²SCAN on a slab", "program": "dft", "known_error": "In our r²SCAN tests on four faces of Fe and Ni, work functions were 0.25 to 1.0 eV too low, and Fe's mean surface energy matched measurement; other magnets' are untested."}, "notes": ["The slab was started in the crystal's magnetic order, and no other was tried at the face.", "The surface stress is rough: in our test on one face of a metal, it went from 0.8 to 1.9 N/m with the mesh and the thickness.", "The moments are sizes, for each element's outermost atoms, however deep those lie. Each is within a sphere whose radius is about 0.4 of its atom's shortest bond, so a change in that bond at the face changes the value by that alone.", "The cut breaks 5.0 Ge–O (1.91 Å) and 5.0 V–O (1.94 Å) bonds per nm², for the two new faces together.", "The slab's two sides differ, so its energy and stress are their means, and any pair of numbers is in the order of the terminations.", "The slab's atoms weren't shaken in DFT, so any distortion that orders the orbitals at the face may have been missed. In our tests with a U on six faces whose ions have a choice of orbitals, shaking lowered two surface energies, by 12 and 23%.", "The slab is bare and stoichiometric. A learned potential (PET-OMat) chose its cut and starting positions, from which r²SCAN relaxed it, with its middle held. A reconstruction may have been missed, and no other thickness was tried.", "The remaining notes are on the crystal's structure and ground state.", "Without a U, r²SCAN can turn an insulating oxide or halide with moments into a metal.", "r²SCAN can give a metal moments that are too large, or that the real one lacks, and can choose the wrong order."], "caution": "Some of these results are doubtful; see the notes after them.", "values": {"mean_surface_energy_J_per_m2": 0.53, "work_function_eV": [6.04, 5.76], "mean_tensile_surface_stress_averaged_over_directions_N_per_m": -1.5, "outer_atoms_move_out_from_slab_middle_A": [{"O": -0.13}, {"O": 0.1}], "moment_within_spheres_of_topmost_atoms_μB": [{"V": 0.74}, {"V": 0.78}], "their_moment_within_spheres_in_the_crystal_μB": [{"V": 0.8}, {"V": 0.8}]}, "structure": {"cell": {"a": 2.866, "b": 4.649, "c": 7.067, "alpha": 86.56, "beta": 80.38, "gamma": 88.67}, "sites": [["Ge", "1a", 0, 0, 0], ["V", "2i", 0.3303, 0.4641, 0.3146], ["O", "2i", 0.0685, 0.3144, 0.8115], ["O", "2i", 0.2276, 0.7057, 0.5481], ["O", "2i", 0.4409, 0.1712, 0.127]], "relaxed_in": "r²SCAN", "starting_structure": "a calculated one from the Alexandria database", "slab": {"atoms": 27, "thickness_A": 13.9, "surface_cell": {"a": 2.87, "b": 7.07, "gamma": 99.6}}}, "ground_state": {"method": "r²SCAN", "program": "dft", "energy_above_hull_meV_per_atom": 73, "magnetic_order": "ferromagnetic", "kind_of_order_is_decided_in_this_method": false}, "notes_on_the_results": {"notes": ["In r²SCAN+U (U = 1 eV on V) the crystal has a gap of 0.45 eV. Here it's relaxed and cut without the U, which our slabs keep only for closed shells, or for magnets with a clear gap. The slab's d or f electrons may still have settled in other orbitals than the crystal's, which isn't checked directly.", "The remaining notes are on the crystal's structure and ground state.", "The magnetic order is undecided, since the lowest states are too close to rank with confidence."]}, "run_times": {"this_property": ["The learned potential PET-OMat, first guess at the structure, which DFT may not use (9 atoms): 8 s on 4 vCPUs (AMD EPYC).", "The learned potential PET-OMat, screening and relaxations of candidate slabs, 3 runs (at most 96 atoms): from 55 s (1 face) to 3.3 min (15 faces) on 16 vCPUs, summing to 5.9 min.", "r²SCAN relaxation in a fixed cell (27 atoms, 65 k-points, spin-polarised, cell with vacuum, 7 steps): 92 s on 16 vCPUs (AMD EPYC).", "r²SCAN single point, 2 runs (spin-polarised): 68 s (9 atoms, 2,394 k-points) and 91 s (27 atoms, 133 k-points, cell with vacuum) on 16 vCPUs (AMD EPYC).", "r²SCAN single point (9 atoms, 2,128 k-points, spin-polarised): 5 s on one H100 GPU.", "r²SCAN relaxation in a fixed cell, 2 runs (spin-polarised, cell with vacuum): 67 s (18 atoms, 104 k-points, 7 steps) and 2.3 min (27 atoms, 78 k-points, 12 steps) on 16 vCPUs.", "r²SCAN single point, 3 runs (spin-polarised): from 34 s (9 atoms, 2,280 k-points) to 4.8 min (27 atoms, 152 k-points, cell with vacuum) on 16 vCPUs, summing to 6.7 min.", "Together these used 5.4 vCPU-hours and 5 s of an H100.", "These runs were for 3 cuts of its faces together."]}}